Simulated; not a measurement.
{"formula": "BaLa2Se4", "space_group": "I-42d", "property": "Raman spectrum", "method": {"name": "harmonic modes at Γ, from force constants by displacements in r²SCAN+rVV10, and Born charges and Raman tensors by perturbation theory in r²SCAN, with Placzek's formula for a powder's areas at 532 nm and 300 K, off resonance", "program": "The DFT code, with our own scripts for the modes, their symmetries and their areas", "known_error": "In our tests on 40 insulators, half of 110 measured Raman lines were met within 1.4%, and nine in ten within 7%; the line of largest area was the one that is measured strongest in 8 of 10 crystals (whose spectra we took from memory), and no efficiency was set against a measured one."}, "notes": ["Strongest means of largest area. Widths aren't calculated, and a narrow line may stand taller.", "Only a few kinds of bond are examined in naming a mode's motion, so it may also stretch others.", "Stability away from Γ wasn't calculated.", "The remaining notes are on the crystal's structure and ground state.", "The gap in r²SCAN+rVV10 is typically 20 to 30% too narrow, by our tests."], "caution": "Some of these results are doubtful; see the notes after them.", "values": {"lines_allowed_by_symmetry": 24, "strongest_line_cm-1": 112, "strongest_line_percent_of_area": 37, "strongest_line_efficiency_1e-9_per_cm_per_sr": 630, "total_efficiency_1e-9_per_cm_per_sr": 1700, "lines": [{"frequency_cm-1": 71, "symmetry": "E", "area_percent_of_strongest": 5, "kinetic_energy_and_motion": "La 41%, Ba 36%, Se 24%"}, {"frequency_cm-1": 72, "symmetry": "A1", "area_percent_of_strongest": 35, "kinetic_energy_and_motion": "La 98%"}, {"frequency_cm-1": 77, "symmetry": "B2", "area_percent_of_strongest": 3, "kinetic_energy_and_motion": "La 65%, Se 25%"}, {"frequency_cm-1": 81, "symmetry": "E", "area_percent_of_strongest": 3, "kinetic_energy_and_motion": "Se 52%, La 26%, Ba 23%"}, {"frequency_cm-1": 82, "symmetry": "B1", "area_percent_of_strongest": 11, "kinetic_energy_and_motion": "Ba 55%, La 42%"}, {"frequency_cm-1": 92, "symmetry": "B2", "area_percent_of_strongest": 12, "kinetic_energy_and_motion": "Se 70%, Ba 21%; stretches La–Se"}, {"frequency_cm-1": 98, "symmetry": "E", "area_percent_of_strongest": 2, "kinetic_energy_and_motion": "Se 51%, La 32%, Ba 17%"}, {"frequency_cm-1": 99, "symmetry": "E", "area_percent_of_strongest": 1, "kinetic_energy_and_motion": "Se 65%, La 18%, Ba 16%"}, {"frequency_cm-1": 102, "symmetry": "B1", "area_percent_of_strongest": 1, "kinetic_energy_and_motion": "La 57%, Ba 37%"}, {"frequency_cm-1": 112, "symmetry": "A1", "area_percent_of_strongest": 100, "kinetic_energy_and_motion": "Se 99%; stretches La–Se"}, {"frequency_cm-1": 112, "symmetry": "E", "area_percent_of_strongest": 6, "kinetic_energy_and_motion": "La 52%, Se 46%; stretches La–Se"}, {"frequency_cm-1": 123, "symmetry": "B2", "area_percent_of_strongest": "<1", "kinetic_energy_and_motion": "Ba 45%, Se 36%, La 19%; stretches Ba–Se"}, {"frequency_cm-1": 127, "symmetry": "E", "area_percent_of_strongest": 3, "kinetic_energy_and_motion": "Se 55%, La 23%, Ba 22%"}, {"frequency_cm-1": 137, "symmetry": "B2", "area_percent_of_strongest": 9, "kinetic_energy_and_motion": "Se 70%, La 25%; stretches La–Se"}, {"frequency_cm-1": 138, "symmetry": "B1", "area_percent_of_strongest": 3, "kinetic_energy_and_motion": "Se 99%; stretches La–Se"}, {"frequency_cm-1": 138, "symmetry": "E", "area_percent_of_strongest": 9, "kinetic_energy_and_motion": "Se 68%, La 20%"}, {"frequency_cm-1": 141, "symmetry": "E", "area_percent_of_strongest": 25, "kinetic_energy_and_motion": "Se 56%, Ba 36%; stretches Ba–Se"}, {"frequency_cm-1": 149, "symmetry": "B1", "area_percent_of_strongest": 3, "kinetic_energy_and_motion": "Se 97%"}, {"frequency_cm-1": 152, "symmetry": "B2", "area_percent_of_strongest": 2, "kinetic_energy_and_motion": "Se 56%, La 44%; stretches La–Se"}, {"frequency_cm-1": 153, "symmetry": "E", "area_percent_of_strongest": 3, "kinetic_energy_and_motion": "Se 45%, La 41%; stretches La–Se and Ba–Se"}, {"frequency_cm-1": 153, "symmetry": "A1", "area_percent_of_strongest": 14, "kinetic_energy_and_motion": "Se 100%"}, {"frequency_cm-1": 165, "symmetry": "A1", "area_percent_of_strongest": 11, "kinetic_energy_and_motion": "Se 99%"}, {"frequency_cm-1": 166, "symmetry": "E", "area_percent_of_strongest": "<1", "kinetic_energy_and_motion": "Se 94%; stretches La–Se"}, {"frequency_cm-1": 174, "symmetry": "B1", "area_percent_of_strongest": 11, "kinetic_energy_and_motion": "Se 96%; stretches Ba–Se and La–Se"}], "optical_modes_by_where_symmetry_allows_them": {"Raman": "4A1 + 5B1", "Raman and infrared": "5B2 + 10E", "neither Raman nor infrared": "5A2"}, "mean_electronic_permittivity": 7.45}, "structure": {"cell": {"a": 9.277, "c": 9.211}, "sites": [["Ba", "4a", 0, 0, 0], ["La", "8d", 0.373, 0.25, 0.125], ["Se", "16e", 0.0775, 0.1694, 0.3107]], "relaxed_in": "r²SCAN+rVV10", "starting_structure": "a calculated one from the Materials Project"}, "ground_state": {"method": "r²SCAN+rVV10", "program": "dft", "energy_above_hull_meV_per_atom": 0, "magnetic_order": "none"}, "notes_on_the_results": {"notes": ["In the vibration at 112 cm⁻¹, with the largest move of an atom taken as 0.1 Å, the first-order changes of length include −0.07 to +0.07 Å for La–Se (3.02 to 3.32 Å long, and changing most at 3.12) and −0.06 to +0.05 Å for Ba–Se (3.20 to 3.34 Å long).", "With a least direct gap of only 2.19 eV in r²SCAN+rVV10, the Raman strengths are rough, and in our test a gap of 1.2 eV gave ZnO the wrong strongest line. They grow fast as a gap narrows, so any error in the gap shows in them, and a laser of 2.33 eV that is near the real gap, or above it, gives other strengths, by resonance.", "Polar modes are given at their transverse frequencies, with only the Raman area that is scattered within about 15 cm⁻¹ of those. Their longitudinal and oblique waves scatter at other frequencies, up to 210 cm⁻¹, and are left out of the lines, the total and the shares."]}, "run_times": {"this_property": ["r²SCAN+rVV10 finite-difference Γ-point phonons with their ground state (14 atoms, 32 k-points): 64 s on 16 vCPUs (AMD EPYC).", "r²SCAN DFPT permittivity and Born charges with their ground state (14 atoms, 32 k-points, further k-points of its own for the field's response): 33 s on 16 vCPUs (AMD EPYC).", "r²SCAN DFPT Raman tensors and χ⁽²⁾ with their ground state (14 atoms, 3×3×3 k-mesh, further k-points of its own for the field's response): 5.8 min on 16 vCPUs (AMD EPYC).", "Together these used 2.0 vCPU-hours."]}}